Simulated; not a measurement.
{"formula": "Sr2Pt4Ge3Si", "space_group": "P-4m2", "property": "orbital make-up of the electronic states", "method": {"name": "r²SCAN, with Löwdin's projections of the states", "program": "our DFT code", "known_error": "In our tests on 61 crystals, our DFT code and VASP agreed within 0.05 eV on a centre and 1 point on a share nine times in ten, but another choice of orbitals often changes a share by 10 to 60% of itself, and typically moves a centre by 0.1 eV, or by 0.3 for an early metal's d and 0.7 for a metal's p."}, "notes": ["Our DFT code projects the states on free atoms' orbitals, made orthogonal by Löwdin's method, and our own script averages over energy, so counts and shares are approximate.", "A shell's centre is the mean energy of the middle 80% of its filled states, over all its element's atoms, and its marks are the means around their 10% and 90% points. Its count includes its share of the bonds, so a formally empty shell has one too.", "Energies are from the Fermi level, and states are counted down to −12 eV, or −17 for Ge 4s, Ge 4p and Si 3p. A shell may have gaps between its marks, so its centre is a mean and needn't be a level. Weight in a distant band can pull a mark far out, and the centre too.", "Densities of states are of both spins, and are converged to about 5%, except beside narrow peaks and in dips. Those at the Fermi level are averaged over about 0.1 eV, so beside a steep edge they take in its tail.", "The rest of the states lies in shells that aren't named, such as most elements' outer s, or in no orbital, as between the atoms. Most metals' empty p shells aren't projected on, so their neighbours' counts and shares take in part of that weight.", "The empty d shell of Sr is projected on for the shares, and not for the counts.", "The d shell of Sr is wide enough to take in part of the neighbours' states, so its weight at the Fermi level can be too high.", "These states are calculated without spin–orbit coupling, which would split Pt 5d."], "values": {"filled_shells": {"Pt 5d": {"electrons_per_atom": 9.1, "centre_eV": -3.82, "lower_mark_eV": -5.7, "upper_mark_eV": -1.9}, "Ge 4s": {"electrons_per_atom": 1.5, "centre_eV": -9.06, "lower_mark_eV": -10.8, "upper_mark_eV": -2.3}, "Ge 4p": {"electrons_per_atom": 3.0, "centre_eV": -3.72, "lower_mark_eV": -6.3, "upper_mark_eV": -0.5}, "Si 3p": {"electrons_per_atom": 2.9, "centre_eV": -3.57, "lower_mark_eV": -7.1, "upper_mark_eV": -0.5}}, "states_at_the_fermi_level_per_eV_per_atom": 0.41, "mean_states_per_eV_per_atom_in_ranges_from_the_fermi_level": {"−1.5 to 0 eV": 0.47, "−0.3 to 0 eV": 0.51, "0 to 0.3 eV": 0.36, "0 to 1.5 eV": 0.37}, "shares_at_the_fermi_level_percent": {"Ge 4p": 31, "Pt 5d": 30, "Sr 4d": 18, "Si 3p": 8, "Ge 4s": 3, "the rest": 10}, "states_at_the_fermi_level_per_eV_per_atom_of_its_element": {"Sr 4d": 0.37, "Pt 5d": 0.31, "Ge 4s": 0.043, "Ge 4p": 0.42, "Si 3p": 0.34}}, "structure": {"cell": {"a": 4.382, "c": 10.086}, "sites": [["Sr", "2g", 0, 0.5, 0.2546], ["Pt", "1a", 0, 0, 0], ["Pt", "1b", 0.5, 0.5, 0], ["Pt", "2g", 0, 0.5, 0.6176], ["Ge", "1c", 0.5, 0.5, 0.5], ["Ge", "2g", 0, 0.5, 0.8716], ["Si", "1d", 0, 0, 0.5]], "relaxed_in": "r²SCAN", "starting_structure": "a calculated one from the Alexandria database"}, "ground_state": {"method": "r²SCAN", "program": "our DFT code", "energy_above_hull_meV_per_atom": 21, "magnetic_order": "none"}, "notes_on_the_results": {"notes": ["Within 1.5 eV of the Fermi level the density of states, per eV and atom and averaged over about 0.1 eV, is highest (0.65) at −0.55 eV. It stays above half of that from −2.08 to +1.33 eV, which reaches beyond those 1.5 eV. Within 1.5 eV of the Fermi level it is lowest (0.26) at the upper end of that range."]}, "run_times": {"this_property": ["Our DFT code, r²SCAN single point with density of states, 2 runs (10 atoms, 256 k-points, 1,575-point k-mesh for the density of states): 32 to 35 s each on 16 vCPUs (AMD EPYC).", "Of these, the runs added for the analysis of the shells (methods run: r²SCAN) used 9.3 vCPU-minutes.", "Of these, the runs added for the analysis of the Fermi level (methods run: r²SCAN) used 8.5 vCPU-minutes.", "A calculation may also rest on runs that weren't added for it."]}}